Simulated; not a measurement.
{"formula": "C7H9Cl3GaN", "space_group": "P-1", "property": "refractive index and optical absorption", "method": {"name": "r²SCAN+rVV10 by independent particles, moved to HSE06's gap, without excitons, local fields, phonons or spin–orbit coupling", "program": "dft", "known_error": "In our tests on three crystals of molecules or rare-gas atoms the refractive index was 6 to 9% too high, partly because their relaxed cells are denser than the measured ones."}, "notes": ["Local fields, which are strong in a molecule or a molecular ion, would lower the index most along its bonds, and can halve the birefringence.", "The onsets rest on HSE06's gap, which is too narrow in such crystals, and leave out excitons, which lower a real edge and so take back much of that error, or reverse it. In our two tests, that gap lay 0.3 and 0.4 eV above the measured edge of absorption.", "Coordinates of k are in the reciprocal axes of the conventional cell.", "The remaining notes are on the crystal's structure and ground state.", "In a crystal of molecules, the gap in r²SCAN+rVV10 was typically 35 to 45% narrower than by G₀W₀ in our tests."], "structure": {"cell": {"a": 6.82, "b": 9.08, "c": 9.377, "alpha": 89.23, "beta": 71.87, "gamma": 71.37}, "sites": [["N", "2i", 0.1293, 0.122, 0.2417], ["H", "2i", 0.0608, 0.5534, 0.3028], ["H", "2i", 0.1018, 0.8121, 0.8681], ["H", "2i", 0.1531, 0.3984, 0.8876], ["H", "2i", 0.2513, 0.5468, 0.9282], ["H", "2i", 0.3613, 0.4417, 0.7491], ["H", "2i", 0.3234, 0.4841, 0.4392], ["H", "2i", 0.3495, 0.3056, 0.5242], ["H", "2i", 0.3554, 0.0714, 0.3548], ["H", "2i", 0.4609, 0.6897, 0.6503], ["Ga", "2i", 0.153, 0.9013, 0.2221], ["C", "2i", 0.012, 0.7699, 0.8105], ["C", "2i", 0.0441, 0.612, 0.7897], ["C", "2i", 0.0803, 0.4308, 0.2853], ["C", "2i", 0.2099, 0.4941, 0.8427], ["C", "2i", 0.228, 0.3193, 0.3381], ["C", "2i", 0.2463, 0.1641, 0.3144], ["C", "2i", 0.3664, 0.3584, 0.4176], ["Cl", "2i", 0.1647, 0.1028, 0.7744], ["Cl", "2i", 0.2402, 0.8024, 0.4145], ["Cl", "2i", 0.4083, 0.7882, 0.0147]], "relaxed_in": "r²SCAN+rVV10", "starting_structure": "a measured one from the Crystallography Open Database"}, "values": {"refractive_index_at_long_wavelengths": 1.7, "electronic_permittivity": 2.89, "refractive_index_at_589_nm": 1.73, "refractive_index_at_589_nm_by_polarisation": {"at 47° from c": 1.61, "at 12° from b": 1.75, "at 33° from a": 1.83}, "birefringence_at_long_wavelengths": 0.197, "birefringence_at_589_nm": 0.224, "abbe_number": 30, "onset_of_direct_absorption_at_1_per_μm_eV": 4.78, "onset_above_band_gap_eV": 0.0, "onset_of_direct_absorption_at_10_per_μm_eV": 4.81, "direct_absorption_at_589_nm_per_μm": 0, "efficiency_of_an_ideal_solar_cell_0.5_μm_thick_by_direct_absorption_percent": 0.0}, "ground_state": {"method": "r²SCAN+rVV10", "program": "dft", "energy_above_hull_meV_per_atom": 104, "magnetic_order": "none"}, "notes_on_the_results": {"notes": ["Every transition is moved up by 0.81 eV, which makes the least direct gap 4.78 eV, as in HSE06. That is also its band gap.", "The transition across r²SCAN+rVV10's least direct gap, at the zone-boundary point k = (0, 0.5, −0.5), is allowed: its Kane energy 2|p|²/m is 1.07 eV, as a mean over polarisations.", "Some polarisation reaches 1 per μm at 4.78 eV, and at 5.56 eV all of them do, a spread of 0.78 eV. The first polarisation lies at 30° from a and the last at 33° from a, 61° apart. In between, the strongest absorption falls back to 0.01 per μm, at 5.38 eV.", "Up to 12 eV, the mean ε₂, smoothed by 0.1 eV, has 5 peaks, of which the lowest in energy and the most prominent are 2.3 at 5.0 eV, 2.9 at 5.9 eV, 1.8 at 6.8 eV and 3.5 at 9.1 eV.", "The remaining notes are on the crystal's structure and ground state.", "Its volume ends 6% smaller than in the measured structure from which it began. The calculation leaves out thermal and zero-point expansion."]}, "run_times": {"this_property": ["HSE06 single point with band energies (42 atoms, 12 k-points, bands at 6 k-points): 26 s on 16 vCPUs (Intel Xeon).", "r²SCAN+rVV10 single point with independent-particle optics (42 atoms, 36 k-points, 192 bands, k·p interpolation between the k-points): 2.1 min on 16 vCPUs (Intel Xeon).", "r²SCAN+rVV10 single point with independent-particle optics (42 atoms, 36 k-points, 1 k-point for the optics, 69 empty bands): 21 s on 16 vCPUs (AMD EPYC).", "Together these used 46 vCPU-minutes."]}}